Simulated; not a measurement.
{"formula": "Sr2Mg2GeSi", "space_group": "P4mm", "property": "band gap", "method": {"name": "HSE06, without phonons or spin–orbit coupling", "program": "dft", "known_error": "In our tests HSE06 closed several narrow gaps, of up to 0.3 eV, and an optical one of 0.75 eV. A zero can also be false where the real crystal has a lower symmetry."}, "caution": "The crystal's structure or ground state is in some doubt; see the notes after the results.", "structure": {"cell": {"a": 4.544, "c": 7.551}, "sites": [["Sr", "1a", 0, 0, 0], ["Sr", "1b", 0.5, 0.5, 0.3191], ["Mg", "2c", 0.5, 0, 0.6604], ["Ge", "1a", 0, 0, 0.4402], ["Si", "1b", 0.5, 0.5, 0.8763]], "relaxed_in": "r²SCAN", "starting_structure": "a calculated one from the Open Quantum Materials Database"}, "values": {"band_gap_eV": 0.0}, "ground_state": {"method": "r²SCAN", "program": "dft", "energy_above_hull_meV_per_atom": 0, "band_gap_eV": 0.0, "magnetic_order": "none"}, "notes_on_the_results": {"notes": ["The bands touch, cross or nearly do, so any gap is under 0.05 eV.", "The band edges aren't followed once the gap has closed, so how far the bands overlap or have crossed is unknown.", "The remaining notes are on the crystal's structure and ground state.", "The ground state's bands, in r²SCAN, touch or overlap only slightly, and that functional can close a real gap."]}, "run_times": {"this_property": ["HSE06 single point with band energies (6 atoms, 108 k-points, bands at 8 k-points): 10 s on 16 vCPUs (AMD EPYC)."]}}